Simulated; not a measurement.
{"formula": "K2ThF6", "space_group": "Immm", "property": "band gap", "method": {"name": "HSE06, without phonons or spin–orbit coupling, but for the values that name the coupling", "program": "dft"}, "notes": ["The change that spin–orbit coupling makes to the gap is from HSE06 made self-consistent with it.", "Coordinates of k are in the reciprocal axes of the conventional cell."], "values": {"band_gap_eV": 9.01, "gap_type": "indirect", "valence_top_at": "zone-boundary point k = (0, 0.5, 0.5)", "conduction_bottom_at": "Γ", "least_direct_gap_eV": 9.05, "least_direct_gap_at": "Γ", "band_gap_with_spin_orbit_eV": 8.84, "least_direct_gap_with_spin_orbit_eV": 8.9}, "structure": {"cell": {"a": 4.157, "b": 6.093, "c": 12.508}, "sites": [["K", "4i", 0, 0, 0.3298], ["Th", "2a", 0, 0, 0], ["F", "4h", 0, 0.2934, 0.5], ["F", "8l", 0, 0.2275, 0.1435]], "relaxed_in": "r²SCAN", "starting_structure": "a calculated one from the Alexandria database"}, "ground_state": {"method": "r²SCAN", "program": "dft", "energy_above_hull_meV_per_atom": 19, "band_gap_eV": 7.45, "band_gap_with_spin_orbit_eV": 7.32, "magnetic_order": "none"}, "notes_on_the_results": {"notes": ["The remaining notes are on the crystal's structure and ground state.", "The crystal lies 19 meV per atom above another structure of this formula, one from the Materials Project in space group P-62m."], "on_the_method": {"known_error": "In our tests on 19 halides to which it gave over 6 eV, HSE06 was 2 eV narrower than the measured gap on average."}}, "run_times": {"this_property": ["HSE06 single point with band energies, 2 runs (9 atoms): 5 s (32 k-points, bands at 2 k-points) and 20 s (45 k-points, bands at 7 k-points) on 16 vCPUs.", "HSE06+SOC single point with band energies (9 atoms, 32 k-points, bands at 2 k-points): 56 s on 16 vCPUs (Intel Xeon).", "Together these used 22 vCPU-minutes."]}}